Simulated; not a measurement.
{"material": "amorphous In₀.₈Mg₀.₂O₁.₄ on monolayer WSe₂", "family": "amorphous insulators on monolayer channels", "design": {"channel": "WSe2", "host": "In", "guest": "Mg", "share": 0.2, "nitrogen": 0}, "what": "one periodic stack of amorphous In₀.₈Mg₀.₂O₁.₄ and monolayer WSe₂, with two interfaces", "formula": "In48Mg12W12H8O88Se24", "method": "A stack is periodic, with one perfect trigonal prismatic sheet of 12 formula units between the two faces of a film of the insulator. The film was melted and quenched alone by the learned potential PET-MAD, with every mass set to 25 u, and four hydrogens on each face, which extra anions balance (two H₂O in an oxide). Restraints kept it within 21 Å, the anions apart, and each hydrogen on an anion near its face. That potential, with D3's dispersion, laid the sheet on the film and set the stack's height. Then r²SCAN+rVV10 relaxed its atoms for up to about eight steps at Γ, and r²SCAN at one other k-point lined up the sheet and the film's middle by the potentials at their atoms. The insulator's edges are medians over 6 cells of the glass alone, which PET-MAD quenched and r²SCAN relaxed. They are from PBE0 with 1/ε∞ of exact exchange, in one snapshot of PET-MAD's zero-point and 300 K vibrations. The sheet is cut from the 2H crystal, as r²SCAN+rVV10 relaxes that. Its edges are the free sheet's in HSE06, each moved as spin–orbit coupling moves r²SCAN's. The code is our DFT code, but for the crystal, the spin–orbit shifts and the glass's ε∞, which are VASP's.", "check_against_measurements": {"summary": "This method failed its check, against 20 barriers for holes by photoemission on MoS₂ and WS₂ of one or more layers. A change of insulator was 1.31 eV off (root mean square), where 0.5 was allowed and predicting no change gives 1.28. The values were 1.0 eV off, and the worst, one each of TiO₂ and ZnO, 2.5 eV. Three changes of channel on silica were 0.95 eV off, against 0.57. Six conduction edges by internal photoemission were from 0.4 eV too low to 1.4 eV too high. These figures are from before hydrogen was tethered to the anions in the melt. The channel's gap, which the barrier for electrons subtracts, is unchecked, as are the density, the permittivity and the bonds.", "properties": {}}, "caveats": ["The barriers rest on the dipoles of the film's faces, which the potential and the assumed amount of hydrogen set, and the standard errors leave that out. The potential feels no long-range field, and nothing keeps a film unpolarised. So a stack's barriers are for the film's middle, between faces whose own can differ by 2 eV. An insulator that is grown on a sheet may meet it quite differently, and its screening of the sheet's gap isn't included.", "A stack has a gap if r²SCAN gives it over 0.3 eV at its one k-point. The others are averaged in, and the mean is unsound if they are the majority.", "By our own rule, a cell is partly crystallised if its cations' strongest Bragg peak is over half a perfect crystal's. Glassy ones have 0.15 to 0.4 of it, and some lie between.", "The hybrid's gaps of these glasses can miss those of real films by about 2 eV either way. Silica's is 9.9 eV against a measured 8.9 (Afanas'ev and Stesmans, 2000).", "The quick quench leaves defects in some films, such as molecules of water, or silicon with under four anions."], "this_stack": {"electron_barrier_ev": -0.835, "hole_barrier_ev": 1.904, "r2scan_gap_at_one_k_point_ev": 1.384}, "mean_of_all_stacks": {"electron_barrier_ev": -1.091, "hole_barrier_ev": 2.159, "percent_with_a_gap": 100.0}, "partly_crystallised": false, "strongest_bragg_peak_of_the_cations": 0.2, "closest_pair_across_without_hydrogen": {"atoms": "Se–O", "angstrom": 2.89}, "hydrogens_on_no_anion": 0, "oxygens_with_two_or_more_hydrogens": 0, "quench_ps": 15.6, "structure_from_learned_potential": {"lattice_angstrom": [[11.424, 0.0, 0.0], [-5.712, 9.894, 0.0], [0.0, 0.0, 26.536]], "sites_fractional": [["W", 0.1401, 0.6596, 0.0535], ["Se", 0.8069, 0.3268, 0.9903], ["Se", 0.8068, 0.3276, 0.1153], ["W", 0.3072, 0.9934, 0.0527], ["Se", 0.9732, 0.6594, 0.991], ["Se", 0.9727, 0.6597, 0.1156], ["W", 0.1407, 0.1603, 0.0521], ["Se", 0.8065, 0.8251, 0.9909], ["Se", 0.8079, 0.8276, 0.116], ["W", 0.3065, 0.4929, 0.0537], ["Se", 0.9726, 0.1595, 0.9897], ["Se", 0.9724, 0.158, 0.114], ["W", 0.4729, 0.8266, 0.0539], ["Se", 0.1408, 0.4932, 0.9907], ["Se", 0.1394, 0.4928, 0.1159], ["W", 0.4737, 0.3268, 0.0529], ["Se", 0.1405, 0.9927, 0.9897], ["Se", 0.1406, 0.9946, 0.115], ["W", 0.6404, 0.6597, 0.0541], ["Se", 0.3077, 0.3282, 0.9901], ["Se", 0.3065, 0.3256, 0.1152], ["W", 0.8058, 0.9923, 0.0527], ["Se", 0.4736, 0.6598, 0.9924], ["Se", 0.4729, 0.6595, 0.1167], ["W", 0.6399, 0.161, 0.0532], ["Se", 0.3067, 0.8252, 0.9909], ["Se", 0.3061, 0.8269, 0.1161], ["W", 0.8057, 0.493, 0.0531], ["Se", 0.4738, 0.1606, 0.9901], ["Se", 0.473, 0.16, 0.1156], ["W", 0.9738, 0.8269, 0.0529], ["Se", 0.6399, 0.4941, 0.9905], ["Se", 0.6397, 0.4925, 0.1162], ["W", 0.9732, 0.3266, 0.0529], ["Se", 0.6384, 0.9934, 0.991], ["Se", 0.6406, 0.994, 0.1157], ["Mg", 0.5832, 0.4893, 0.4683], ["O", 0.9952, 0.0656, 0.4879], ["In", 0.3478, 0.8361, 0.4616], ["O", 0.757, 0.1852, 0.5289], ["In", 0.166, 0.4274, 0.6511], ["In", 0.1741, 0.8248, 0.6497], ["In", 0.8241, 0.0029, 0.753], ["O", 0.6692, 0.4326, 0.2775], ["O", 0.4895, 0.3007, 0.8133], ["In", 0.2926, 0.8646, 0.7665], ["O", 0.6571, 0.185, 0.2922], ["In", 0.0394, 0.9827, 0.5512], ["O", 0.435, 0.8341, 0.7104], ["O", 0.959, 0.4847, 0.2405], ["Mg", 0.7483, 0.905, 0.6233], ["Mg", 0.7285, 0.6212, 0.5693], ["In", 0.5312, 0.5397, 0.6696], ["O", 0.8759, 0.4645, 0.3542], ["Mg", 0.1746, 0.2182, 0.4698], ["O", 0.5198, 0.9141, 0.4131], ["O", 0.7756, 0.1527, 0.7411], ["O", 0.376, 0.3457, 0.3292], ["Mg", 0.6648, 0.0516, 0.4721], ["O", 0.8488, 0.7019, 0.7798], ["O", 0.5666, 0.6538, 0.438], ["O", 0.0632, 0.6331, 0.551], ["In", 0.8552, 0.8816, 0.4558], ["O", 0.9628, 0.6751, 0.6751], ["O", 0.5516, 0.5543, 0.5351], ["O", 0.9636, 0.7873, 0.4272], ["O", 0.8122, 0.1704, 0.2134], ["O", 0.3511, 0.8768, 0.6096], ["In", 0.5009, 0.2553, 0.2934], ["O", 0.1156, 0.2988, 0.2018], ["O", 0.6581, 0.8669, 0.7932], ["O", 0.5627, 0.3955, 0.7146], ["O", 0.1426, 0.611, 0.6585], ["In", 0.5452, 0.726, 0.5159], ["In", 0.6724, 0.4896, 0.7796], ["O", 0.336, 0.5458, 0.8895], ["Mg", 0.1845, 0.986, 0.2703], ["O", 0.2167, 0.1903, 0.7362], ["In", 0.3771, 0.7193, 0.6313], ["Mg", 0.6687, 0.0335, 0.2603], ["O", 0.1316, 0.3334, 0.5165], ["In", 0.3264, 0.3653, 0.5673], ["O", 0.1949, 0.929, 0.8246], ["O", 0.5632, 0.8229, 0.5879], ["In", 0.518, 0.1554, 0.8455], ["In", 0.8455, 0.2773, 0.8088], ["O", 0.2859, 0.5353, 0.5842], ["O", 0.0986, 0.656, 0.8787], ["O", 0.9142, 0.7277, 0.3088], ["O", 0.2216, 0.951, 0.7126], ["O", 0.6281, 0.441, 0.396], ["O", 0.6242, 0.8187, 0.8901], ["O", 0.5335, 0.2657, 0.4739], ["Mg", 0.5601, 0.9203, 0.8483], ["O", 0.7535, 0.4661, 0.5865], ["O", 0.7945, 0.9633, 0.2606], ["In", 0.1285, 0.4688, 0.254], ["In", 0.4038, 0.427, 0.8462], ["O", 0.4956, 0.1467, 0.6774], ["Mg", 0.0295, 0.6709, 0.2732], ["O", 0.9764, 0.3446, 0.6072], ["O", 0.1608, 0.3967, 0.3962], ["O", 0.2231, 0.2495, 0.847], ["O", 0.1556, 0.6204, 0.3086], ["O", 0.445, 0.1387, 0.3589], ["In", 0.9446, 0.5181, 0.614], ["In", 0.3912, 0.1069, 0.5183], ["O", 0.5308, 0.9091, 0.3114], ["In", 0.0765, 0.5245, 0.3811], ["O", 0.327, 0.5233, 0.2408], ["O", 0.3841, 0.7706, 0.8133], ["O", 0.3237, 0.4995, 0.7878], ["O", 0.4871, 0.9812, 0.5104], ["O", 0.7156, 0.7075, 0.6337], ["O", 0.119, 0.6658, 0.7769], ["Mg", 0.6874, 0.323, 0.5305], ["O", 0.6114, 0.562, 0.8429], ["In", 0.8346, 0.7418, 0.6999], ["In", 0.0142, 0.7367, 0.8267], ["O", 0.1952, 0.1316, 0.4027], ["O", 0.9157, 0.0372, 0.5916], ["In", 0.9371, 0.1958, 0.5477], ["In", 0.9698, 0.1436, 0.2468], ["O", 0.6881, 0.137, 0.8512], ["In", 0.7426, 0.5667, 0.3381], ["O", 0.3497, 0.1401, 0.2413], ["In", 0.1041, 0.0455, 0.8358], ["In", 0.9822, 0.524, 0.725], ["In", 0.7743, 0.3847, 0.4244], ["O", 0.9779, 0.107, 0.8014], ["O", 0.048, 0.3852, 0.8247], ["O", 0.1844, 0.2624, 0.6299], ["O", 0.5423, 0.1904, 0.5762], ["O", 0.4752, 0.3896, 0.6186], ["O", 0.3377, 0.6535, 0.4853], ["O", 0.7024, 0.9044, 0.4886], ["In", 0.157, 0.9188, 0.3979], ["In", 0.5638, 0.0187, 0.5847], ["O", 0.2461, 0.9464, 0.4706], ["In", 0.1579, 0.2413, 0.3459], ["In", 0.7407, 0.7692, 0.839], ["O", 0.0387, 0.2952, 0.3027], ["In", 0.3979, 0.1867, 0.7357], ["O", 0.6275, 0.6576, 0.7337], ["O", 0.8853, 0.7772, 0.5282], ["O", 0.04, 0.3545, 0.716], ["O", 0.9013, 0.9511, 0.693], ["In", 0.3273, 0.7944, 0.3341], ["O", 0.1114, 0.9487, 0.6167], ["In", 0.4433, 0.5447, 0.3], ["O", 0.0661, 0.0573, 0.2942], ["In", 0.141, 0.3042, 0.7764], ["O", 0.9402, 0.858, 0.8647], ["O", 0.4359, 0.9774, 0.8864], ["In", 0.962, 0.6627, 0.4881], ["O", 0.2187, 0.9011, 0.3263], ["O", 0.4684, 0.0603, 0.7745], ["O", 0.8316, 0.4459, 0.7871], ["Mg", 0.8624, 0.2412, 0.6703], ["In", 0.8616, 0.8745, 0.3109], ["O", 0.729, 0.1892, 0.4178], ["O", 0.8074, 0.9158, 0.3811], ["In", 0.5973, 0.7957, 0.3786], ["O", 0.8194, 0.3874, 0.6759], ["In", 0.5756, 0.0407, 0.7093], ["In", 0.5924, 0.0822, 0.3622], ["O", 0.2494, 0.1675, 0.5331], ["O", 0.2112, 0.7384, 0.4029], ["In", 0.2106, 0.582, 0.8349], ["O", 0.6421, 0.6798, 0.3207], ["O", 0.3686, 0.375, 0.4558], ["O", 0.7639, 0.4957, 0.4861], ["In", 0.4229, 0.2656, 0.4069], ["O", 0.702, 0.0557, 0.6467], ["In", 0.1163, 0.0835, 0.6699], ["O", 0.0028, 0.5066, 0.4562], ["O", 0.3727, 0.5758, 0.6832], ["O", 0.1177, 0.8276, 0.2273], ["In", 0.6156, 0.3273, 0.6412], ["Mg", 0.8084, 0.3717, 0.2851], ["In", 0.3521, 0.532, 0.4249], ["In", 0.4667, 0.6948, 0.7545], ["O", 0.3941, 0.6461, 0.3571], ["In", 0.1469, 0.5207, 0.5221], ["H", 0.0865, 0.8154, 0.1932], ["H", 0.2097, 0.3335, 0.2109], ["H", 0.3819, 0.1415, 0.2077], ["H", 0.8388, 0.2621, 0.2045], ["H", 0.6643, 0.8472, 0.9228], ["H", 0.4164, 0.6327, 0.8953], ["H", 0.0526, 0.6116, 0.9093], ["H", 0.3399, 0.9266, 0.8793]]}, "structure_after_r2scan": {"lattice_angstrom": [[11.424, 0.0, 0.0], [-5.712, 9.894, 0.0], [0.0, 0.0, 26.536]], "sites_fractional": [["W", 0.1288, 0.6595, 0.0524], ["Se", 0.7964, 0.3276, 0.9888], ["Se", 0.7958, 0.3276, 0.1147], ["W", 0.2956, 0.993, 0.0514], ["Se", 0.9623, 0.6602, 0.9895], ["Se", 0.9617, 0.6597, 0.1152], ["W", 0.1299, 0.1604, 0.0511], ["Se", 0.7967, 0.8257, 0.99], ["Se", 0.7972, 0.8278, 0.1155], ["W", 0.2956, 0.4931, 0.0528], ["Se", 0.9617, 0.1599, 0.9885], ["Se", 0.9621, 0.158, 0.1136], ["W", 0.4624, 0.8273, 0.0526], ["Se", 0.1297, 0.4932, 0.9895], ["Se", 0.1286, 0.4931, 0.1155], ["W", 0.4632, 0.3279, 0.0516], ["Se", 0.1295, 0.9933, 0.9882], ["Se", 0.1303, 0.9953, 0.1146], ["W", 0.6295, 0.6599, 0.053], ["Se", 0.2968, 0.3286, 0.9886], ["Se", 0.2966, 0.3259, 0.1145], ["W", 0.795, 0.9929, 0.0518], ["Se", 0.4624, 0.6599, 0.9911], ["Se", 0.4623, 0.6602, 0.1161], ["W", 0.63, 0.1605, 0.0518], ["Se", 0.2951, 0.8249, 0.9892], ["Se", 0.2955, 0.8272, 0.1152], ["W", 0.7951, 0.4935, 0.0521], ["Se", 0.4632, 0.1611, 0.9888], ["Se", 0.4626, 0.1602, 0.1142], ["W", 0.9639, 0.8277, 0.0521], ["Se", 0.6295, 0.4949, 0.9889], ["Se", 0.6288, 0.4927, 0.1156], ["W", 0.9624, 0.3266, 0.0521], ["Se", 0.628, 0.9935, 0.9892], ["Se", 0.6295, 0.994, 0.1153], ["Mg", 0.5898, 0.4975, 0.4682], ["O", 0.9976, 0.0702, 0.49], ["In", 0.3533, 0.8416, 0.4614], ["O", 0.7666, 0.1905, 0.5293], ["In", 0.1709, 0.4347, 0.6505], ["In", 0.1778, 0.8288, 0.6511], ["In", 0.8201, 0.9971, 0.7544], ["O", 0.6739, 0.4359, 0.2789], ["O", 0.4881, 0.2955, 0.8124], ["In", 0.2955, 0.856, 0.7698], ["O", 0.6607, 0.187, 0.293], ["In", 0.0509, 0.9843, 0.5498], ["O", 0.4453, 0.8309, 0.7112], ["O", 0.9603, 0.4841, 0.2405], ["Mg", 0.7555, 0.9082, 0.6249], ["Mg", 0.7316, 0.6236, 0.5699], ["In", 0.5302, 0.5339, 0.6692], ["O", 0.8788, 0.4683, 0.3558], ["Mg", 0.177, 0.2227, 0.4696], ["O", 0.529, 0.9201, 0.4148], ["O", 0.778, 0.1513, 0.7421], ["O", 0.3785, 0.349, 0.3302], ["Mg", 0.6718, 0.0562, 0.473], ["O", 0.8497, 0.6975, 0.7801], ["O", 0.5716, 0.6611, 0.4387], ["O", 0.0668, 0.6396, 0.5522], ["In", 0.8572, 0.8852, 0.4567], ["O", 0.966, 0.678, 0.6757], ["O", 0.5548, 0.559, 0.5351], ["O", 0.9674, 0.7928, 0.4279], ["O", 0.8116, 0.1699, 0.2126], ["O", 0.3547, 0.879, 0.6108], ["In", 0.5054, 0.2579, 0.2941], ["O", 0.1157, 0.3002, 0.2018], ["O", 0.6566, 0.8579, 0.7944], ["O", 0.5564, 0.3849, 0.7133], ["O", 0.1452, 0.6129, 0.66], ["In", 0.5473, 0.7314, 0.517], ["In", 0.6673, 0.4821, 0.7784], ["O", 0.332, 0.5309, 0.8896], ["Mg", 0.1877, 0.9893, 0.2709], ["O", 0.21, 0.186, 0.7271], ["In", 0.3851, 0.7243, 0.6333], ["Mg", 0.6697, 0.0347, 0.2603], ["O", 0.1401, 0.3415, 0.5163], ["In", 0.3354, 0.3759, 0.5639], ["O", 0.1912, 0.9145, 0.8268], ["O", 0.5696, 0.8278, 0.5894], ["In", 0.5181, 0.1515, 0.8442], ["In", 0.8447, 0.2749, 0.8095], ["O", 0.294, 0.5469, 0.5836], ["O", 0.0909, 0.6367, 0.8793], ["O", 0.9198, 0.7321, 0.3093], ["O", 0.2315, 0.9439, 0.7162], ["O", 0.6313, 0.4472, 0.3966], ["O", 0.6223, 0.8102, 0.8907], ["O", 0.5405, 0.2695, 0.4731], ["Mg", 0.5587, 0.9133, 0.8499], ["O", 0.7569, 0.4686, 0.5872], ["O", 0.796, 0.9652, 0.2621], ["In", 0.1307, 0.4696, 0.2541], ["In", 0.4018, 0.4162, 0.8455], ["O", 0.4983, 0.1405, 0.6752], ["Mg", 0.0289, 0.6702, 0.2715], ["O", 0.9806, 0.3512, 0.6065], ["O", 0.1652, 0.4013, 0.3961], ["O", 0.2224, 0.2356, 0.8445], ["O", 0.156, 0.6225, 0.3086], ["O", 0.4538, 0.1459, 0.3607], ["In", 0.9478, 0.5231, 0.6147], ["In", 0.3976, 0.112, 0.5178], ["O", 0.5325, 0.9108, 0.3119], ["In", 0.0799, 0.5288, 0.382], ["O", 0.3301, 0.528, 0.242], ["O", 0.3839, 0.7603, 0.8148], ["O", 0.322, 0.489, 0.7872], ["O", 0.492, 0.9843, 0.5111], ["O", 0.7157, 0.7056, 0.6344], ["O", 0.1201, 0.6566, 0.7781], ["Mg", 0.6954, 0.3272, 0.5311], ["O", 0.6096, 0.5551, 0.8426], ["In", 0.8339, 0.7391, 0.7008], ["In", 0.0104, 0.7226, 0.8282], ["O", 0.1984, 0.1366, 0.4033], ["O", 0.9351, 0.047, 0.5963], ["In", 0.9469, 0.2008, 0.5485], ["In", 0.9702, 0.1454, 0.2467], ["O", 0.6878, 0.132, 0.8512], ["In", 0.7481, 0.5714, 0.3388], ["O", 0.3537, 0.1434, 0.2425], ["In", 0.0998, 0.0306, 0.8388], ["In", 0.9838, 0.5226, 0.7254], ["In", 0.773, 0.3857, 0.4252], ["O", 0.9805, 0.0917, 0.8], ["O", 0.0472, 0.3728, 0.8237], ["O", 0.1917, 0.2769, 0.6243], ["O", 0.5482, 0.1937, 0.5756], ["O", 0.4798, 0.3902, 0.6159], ["O", 0.3423, 0.6589, 0.4855], ["O", 0.7092, 0.9099, 0.4919], ["In", 0.161, 0.9238, 0.3986], ["In", 0.5656, 0.0205, 0.5861], ["O", 0.2478, 0.9485, 0.4719], ["In", 0.1596, 0.2446, 0.3458], ["In", 0.7401, 0.7613, 0.8407], ["O", 0.0383, 0.2964, 0.3031], ["In", 0.3835, 0.1672, 0.7307], ["O", 0.6266, 0.6469, 0.7344], ["O", 0.891, 0.782, 0.5291], ["O", 0.0418, 0.3484, 0.7145], ["O", 0.8895, 0.9457, 0.6917], ["In", 0.3281, 0.7966, 0.3333], ["O", 0.1187, 0.955, 0.6178], ["In", 0.4478, 0.5485, 0.3005], ["O", 0.0688, 0.0606, 0.2946], ["In", 0.1395, 0.291, 0.7749], ["O", 0.9376, 0.8448, 0.8676], ["O", 0.4347, 0.9747, 0.886], ["In", 0.9676, 0.6673, 0.4882], ["O", 0.2267, 0.9105, 0.3278], ["O", 0.4684, 0.056, 0.774], ["O", 0.8312, 0.444, 0.7877], ["Mg", 0.8652, 0.2432, 0.6707], ["In", 0.8665, 0.8785, 0.3116], ["O", 0.7375, 0.1935, 0.4177], ["O", 0.812, 0.9203, 0.382], ["In", 0.6012, 0.7999, 0.378], ["O", 0.8217, 0.3892, 0.6764], ["In", 0.5787, 0.0391, 0.7103], ["In", 0.5974, 0.085, 0.3629], ["O", 0.2543, 0.1705, 0.5323], ["O", 0.2169, 0.7432, 0.4029], ["In", 0.2088, 0.5695, 0.835], ["O", 0.6468, 0.6835, 0.3213], ["O", 0.3736, 0.3809, 0.4574], ["O", 0.7691, 0.5009, 0.4867], ["In", 0.4258, 0.2722, 0.4068], ["O", 0.7076, 0.0592, 0.6468], ["In", 0.0941, 0.0936, 0.6607], ["O", 0.0112, 0.5139, 0.4577], ["O", 0.3752, 0.5741, 0.6835], ["O", 0.1229, 0.8302, 0.2285], ["In", 0.6165, 0.326, 0.6413], ["Mg", 0.8125, 0.3733, 0.2866], ["In", 0.3561, 0.5371, 0.4253], ["In", 0.4676, 0.6866, 0.7558], ["O", 0.3978, 0.65, 0.3573], ["In", 0.1519, 0.5278, 0.5231], ["H", 0.1242, 0.8253, 0.1926], ["H", 0.2097, 0.3296, 0.2094], ["H", 0.3846, 0.1467, 0.2084], ["H", 0.8376, 0.2624, 0.2047], ["H", 0.661, 0.8364, 0.9238], ["H", 0.4121, 0.6179, 0.896], ["H", 0.0382, 0.5803, 0.907], ["H", 0.3378, 0.9242, 0.8798]]}, "definitions": "The barrier for holes is the channel's valence edge less the insulator's, and that for electrons is the insulator's conduction edge less the channel's. By our own rule, the glass's valence edge passes over one filled level for every 20 anions, which in oxides usually puts it 0.2 to 0.7 eV under the highest, and with nitrogen can put it further. Its conduction edge passes over up to as many empty levels that are spread over fewer than ten atoms.", "run_times": ["r²SCAN and HSE06 on the channel in our DFT code, 2 runs (3 to 12 atoms): 24 to 45 s each on 16 vCPUs (AMD EPYC, Intel Xeon).", "melt, quench and vibrations of the glass with PET-MAD, 6 runs (120 atoms): 2,416 to 3,695 s each on 4 vCPUs (AMD EPYC).", "r²SCAN relaxation of the glass in our DFT code, 6 runs (120 atoms): 203 to 522 s each on 16 vCPUs (AMD EPYC).", "levels of the glass in our DFT code, once with HSE06 and twice with dielectric-dependent PBE0, 6 runs (120 atoms): 329 to 524 s each on 16 vCPUs (AMD EPYC).", "melt and quench of the film with PET-MAD, 16 runs (156 atoms): 2,394 to 3,899 s each on 4 vCPUs (AMD EPYC).", "relaxation of the sheet on the film with PET-MAD and D3, 16 runs (192 atoms): 492 to 819 s each on 4 vCPUs (AMD EPYC).", "r²SCAN+rVV10 relaxation of the stack in our DFT code, 16 runs (192 atoms): 117 to 301 s each on 16 vCPUs (AMD EPYC, Intel Xeon)."]}